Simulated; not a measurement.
{"formula": "Sc2Pt4AlGe", "space_group": "Amm2", "property": "electric field gradients and quadrupole couplings", "method": {"name": "r²SCAN", "program": "dft", "known_error": "These runs use's own PAW data, which differ from the ground state's."}, "notes": ["The gradients are for atoms at rest. Vzz is the tensor's principal value of largest size. A coupling is the size of eQVzz/h, for the isotope's tabulated quadrupole moment Q (Stone, IAEA, INDC(NDS)-0833, 2021). A site's number counts its element's sites in the structure's order.", "Spin–orbit coupling is left out, which can move the gradients at and beside Pt. In our tests it moved some heavy elements' by next to nothing, and Bi's in Bi₂Se₃ by over half."], "caution": "Some of these results are doubtful; see the notes after them.", "structure": {"cell": {"a": 7.167, "b": 3.541, "c": 10.404}, "sites": [["Sc", "2a", 0, 0, 0], ["Sc", "2b", 0.5, 0, 0.0759], ["Pt", "4c", 0.2007, 0, 0.671], ["Pt", "4c", 0.2962, 0, 0.409], ["Al", "2a", 0, 0, 0.2769], ["Ge", "2b", 0.5, 0, 0.7983]], "relaxed_in": "r²SCAN", "starting_structure": "a calculated one from the Open Quantum Materials Database"}, "values": {"sites": {"Sc1": {"Vzz_1e21_V_per_m2": 1.96, "asymmetry": 0.52, "isotope": "45Sc", "quadrupole_coupling_size_MHz": 10.4, "highest_NQR_line_MHz": 2.17}, "Sc2": {"Vzz_1e21_V_per_m2": 2.22, "asymmetry": 0.1, "isotope": "45Sc", "quadrupole_coupling_size_MHz": 11.8, "highest_NQR_line_MHz": 2.53}, "Pt1": {"Vzz_1e21_V_per_m2": 24.1, "asymmetry": 0.82, "Vzz_axis": "along b"}, "Pt2": {"Vzz_1e21_V_per_m2": 21.4, "asymmetry": 0.6, "Vzz_axis": "along b"}, "Al": {"Vzz_1e21_V_per_m2": -1.39, "asymmetry": 0.4, "isotope": "27Al", "quadrupole_coupling_size_MHz": 4.93, "highest_NQR_line_MHz": 1.44}, "Ge": {"Vzz_1e21_V_per_m2": 6.71, "asymmetry": 0.37, "isotope": "73Ge", "quadrupole_coupling_size_MHz": 31.8, "highest_NQR_line_MHz": 5.24}}}, "ground_state": {"method": "r²SCAN", "program": "dft", "energy_above_hull_meV_per_atom": 43, "magnetic_order": "none"}, "notes_on_the_results": {"notes": ["By Löwdin's projections in the DFT code, Pt1's d orbitals hold 9.03 electrons, and dxy + dx²−y² − (dxz + dyz)/2 − dz² is −0.08, with z along the axis of Vzz; Pt2's d orbitals hold 9.02 electrons, and dxy + dx²−y² − (dxz + dyz)/2 − dz² is −0.04, with z along the axis of Vzz. These counts move charge from anions to cations, so they compare only between sites with like neighbours, and to about 0.03 electron. A positive imbalance makes Vzz more positive, but uneven p orbitals, which aren't counted, often outweigh it.", "The gradient at Pt1 and Pt2 is what is left of large parts that cancel.", "At Sc1, Sc2, Al and Ge, a coarser mesh of k-points may change the gradient by up to a quarter, or by 0.04 × 10²¹ V/m² where it is small.", "We haven't compared a gradient at Pt1 and Pt2 with measurement, so the known error doesn't cover it.", "Where the asymmetry is near 1, Vzz's sign and axis say little."]}, "run_times": {"this_property": ["r²SCAN single point with electric field gradients (8 atoms, 3,024 k-points): 4.0 min on 4 vCPUs (Intel Xeon).", "r²SCAN single point with electric field gradients on a coarser k-mesh as a check (8 atoms, 1,500 k-points): 3.2 min on 4 vCPUs (Intel Xeon).", "r²SCAN single point (8 atoms, 750 k-points): 59 s on 4 vCPUs (AMD EPYC).", "Together these used 33 vCPU-minutes."]}}